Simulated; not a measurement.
{"formula": "Sc5Ta", "space_group": "Amm2", "property": "orbital make-up of the electronic states", "method": {"name": "r²SCAN, with Löwdin's projections of the states", "program": "our DFT code", "known_error": "In our tests on 61 crystals, our DFT code and VASP agreed within 0.05 eV on a centre and 1 point on a share nine times in ten, but another choice of orbitals often changes a share by 10 to 60% of itself, and typically moves a centre by 0.1 eV, or by 0.3 for an early metal's d and 0.7 for a metal's p."}, "notes": ["Our DFT code projects the states on free atoms' orbitals, made orthogonal by Löwdin's method, and our own script averages over energy, so counts and shares are approximate.", "A shell's centre is the mean energy of the middle 80% of its filled states, over all its element's atoms, and its marks are the means around their 10% and 90% points. Its count includes its share of the bonds, so a formally empty shell has one too.", "Energies are from the Fermi level, and states are counted down to −17 eV. A shell may have gaps between its marks, so its centre is a mean and needn't be a level. Weight in a distant band can pull a mark far out, and the centre too.", "Densities of states are of both spins, and are converged to about 5%, except beside narrow peaks and in dips. Those at the Fermi level are averaged over about 0.1 eV, so beside a steep edge they take in its tail.", "The rest of the states lies in shells that aren't named, such as most elements' outer s, or in no orbital, as between the atoms. Most metals' empty p shells aren't projected on, so their neighbours' counts and shares take in part of that weight.", "The d shell of Sc is wide enough to take in part of the neighbours' states, so its weight in the filled states and at the Fermi level can be too high.", "These states are calculated without spin–orbit coupling, which would split Ta 5d."], "caution": "The crystal's structure or ground state is in some doubt; see the notes after the results.", "structure": {"cell": {"a": 5.128, "b": 3.165, "c": 17.05}, "sites": [["Sc", "2a", 0, 0, 0], ["Sc", "2a", 0, 0, 0.3283], ["Sc", "2a", 0, 0, 0.6571], ["Sc", "2b", 0.5, 0, 0.2145], ["Sc", "2b", 0.5, 0, 0.8986], ["Ta", "2b", 0.5, 0, 0.5554]], "relaxed_in": "r²SCAN", "starting_structure": "a calculated one from the Alexandria database"}, "values": {"filled_shells": {"Sc 3d": {"electrons_per_atom": 1.9, "centre_eV": -0.99, "lower_mark_eV": -2.3, "upper_mark_eV": -0.2}, "Ta 5d": {"electrons_per_atom": 4.1, "centre_eV": -1.24, "lower_mark_eV": -2.4, "upper_mark_eV": -0.4}}, "states_at_the_fermi_level_per_eV_per_atom": 0.99, "mean_states_per_eV_per_atom_in_ranges_from_the_fermi_level": {"−1.5 to 0 eV": 1.24, "−0.3 to 0 eV": 1.12, "0 to 0.3 eV": 1.04, "0 to 1.5 eV": 1.4}, "shares_at_the_fermi_level_percent": {"Sc 3d": 73, "Ta 5d": 12, "the rest": 15}, "states_at_the_fermi_level_per_eV_per_atom_of_its_element": {"Sc 3d": 0.87, "Ta 5d": 0.7}}, "ground_state": {"method": "r²SCAN", "program": "our DFT code", "energy_above_hull_meV_per_atom": 108, "magnetic_order": "ferromagnetic", "kind_of_order_is_decided_in_this_method": false}, "notes_on_the_results": {"notes": ["Within 1.5 eV of the Fermi level the density of states, per eV and atom and averaged over about 0.1 eV, is highest (2.07) at the upper end of that range. Within 1.5 eV of the Fermi level it is lowest (0.99) at +0.05 eV.", "The remaining notes are on the crystal's structure and ground state.", "The magnetic order is undecided, since the lowest states are too close to rank with confidence. DFT often gives a metal weak moments that the real one lacks, so this one's may not be real."]}, "run_times": {"this_property": ["Our DFT code, r²SCAN single point with density of states (6 atoms, 847 k-points, 5,733-point k-mesh for the density of states, spin-polarised): 2.0 min on 16 vCPUs (AMD EPYC)."]}}